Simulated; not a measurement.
{"formula": "Ag2CrO2", "space_group": "P-3m1", "property": "electric field gradients and quadrupole couplings", "method": {"name": "r²SCAN+U (U = 1 eV on Cr)", "program": "dft", "known_error": "In our tests on 74 crystals, none a known magnet or with a U, 83 quadrupole couplings lay typically 10% from the measured ones, but small ones can be far off, and in four salts with nearly degenerate d orbitals Fe's Mössbauer splittings were mostly 1.6 to 3 times too large."}, "notes": ["The gradients are for atoms at rest. Vzz is the tensor's principal value of largest size. A coupling is the size of eQVzz/h, for the isotope's tabulated quadrupole moment Q (Stone, IAEA, INDC(NDS)-0833, 2021).", "The gradients are those of the magnetic state, whose order, uneven filling of the orbitals or slight distortion can give a site a gradient or an asymmetry that the structure's symmetry forbids. Where it makes a site's atoms differ, the largest is given. An NQR line leaves out the hyperfine field of that order, which would split it.", "The remaining notes are on the crystal's structure and ground state.", "r²SCAN+U can choose the wrong magnetic order, or give one to a crystal that really has none."], "caution": "Some of these results are doubtful; see the notes after them.", "structure": {"cell": {"a": 2.952, "c": 8.665}, "sites": [["Ag", "2d", "1/3", "2/3", 0.3692], ["Cr", "1a", 0, 0, 0], ["O", "2d", "1/3", "2/3", 0.1154]], "relaxed_in": "r²SCAN+U (U = 1 eV on Cr)", "starting_structure": "a calculated one from the Materials Cloud three-dimensional crystals database, as copied in the data set Massive Atomic Diversity"}, "values": {"sites": {"Ag": {"Vzz_1e21_V_per_m2": -11.6, "asymmetry": 0.0}, "Cr": {"Vzz_1e21_V_per_m2": 2.64, "asymmetry": 0.0, "isotope": "53Cr", "quadrupole_coupling_size_MHz": 9.56, "highest_NQR_line_MHz": 4.78}, "O": {"Vzz_1e21_V_per_m2": 2.37, "asymmetry": 0.0, "Vzz_axis": "along c (towards a neighbouring Ag)", "isotope": "17O", "quadrupole_coupling_size_MHz": 1.47, "highest_NQR_line_MHz": 0.44}}}, "ground_state": {"method": "r²SCAN+U", "program": "dft", "energy_above_hull_meV_per_atom": 21, "magnetic_order": "ferromagnetic"}, "notes_on_the_results": {"notes": ["By Löwdin's projections, O's p orbital along the axis of Vzz holds 1.67 electrons, and the two across it 1.70 each on average. These counts move charge from anions to cations, so they compare only between sites with like neighbours, and to about 0.03 electron. In our tests an imbalance of under 0.2 electron followed the gradient poorly.", "At Ag and Cr, a coarser mesh of k-points may change the gradient by up to a quarter, or by 0.04 × 10²¹ V/m² where it is small.", "The remaining notes are on the crystal's structure and ground state.", "The electrons with a U may settle in several states, and this is the lowest that a search found in this cell.", "The crystal comes out as a metal with its U, which suits insulators: a U favours moments, and an order of charges or orbitals that would open a gap can be missed."]}, "run_times": {"this_property": ["r²SCAN+U single point with electric field gradients, 2 runs (5 atoms, spin-polarised): 23 s (3,872 k-points) and 30 s (7,680 k-points) on 16 vCPUs (AMD EPYC).", "r²SCAN+U single point (5 atoms, 2,304 k-points, spin-polarised): 30 s on 4 vCPUs (AMD EPYC).", "Together these used 16 vCPU-minutes."]}}